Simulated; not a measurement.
{"formula": "CaB3O4(OH)3", "space_group": "P2_1/c", "property": "electronic permittivity and Born charges", "method": {"name": "HSE06 perturbation theory, with the ions held, on the structure from r²SCAN", "program": "dft", "known_error": "In our tests of HSE06 on 19 crystals without moments, the electronic permittivity was typically 2% from the measured one, and at worst 35% too low, but no tested crystal was molecular or hydrogen-bonded."}, "notes": ["The indices and the reflectance, at normal incidence, hold well below the gap and above the vibrations, and the polarisability is by Clausius and Mossotti's relation. A single permittivity is a mean over directions, and the single index and the reflectance follow from the mean electronic permittivity. The principal indices are listed lowest first, and the birefringence is their spread.", "Tensors have x along a and y in the plane of a and b, and a Born tensor is that of the atom at its site's listed position, with a row for each direction of the field. An element's sites are numbered in the structure's order.", "The structure's stability wasn't tested in HSE06.", "The remaining notes are on the crystal's structure and ground state.", "The gap in r²SCAN is typically 20 to 30% too narrow, by our tests."], "values": {"electronic_permittivity": 2.55, "refractive_index": 1.6, "principal_refractive_indices": [1.569, 1.602, 1.62], "birefringence": 0.052, "reflectance_below_the_gap": 0.053, "electronic_polarisability_Å3_per_formula_unit": 9.86, "electronic_permittivity_tensor": [[2.57, 0, -0.08], [0, 2.57, 0], [-0.08, 0, 2.52]], "born_charges_e": [{"site": "Ca", "mean": 2.4, "tensor": [[2.51, -0.12, -0.1], [-0.06, 2.31, 0.04], [-0.13, 0.08, 2.38]]}, {"site": "H1", "mean": 0.7, "tensor": [[0.52, -0.31, 0.14], [-0.33, 1.12, -0.32], [0.15, -0.37, 0.48]]}, {"site": "H2", "mean": 0.47, "tensor": [[0.42, -0.1, 0.15], [-0.1, 0.42, -0.09], [0.15, -0.1, 0.56]]}, {"site": "H3", "mean": 0.69, "tensor": [[0.91, 0, -0.49], [0.06, 0.41, -0.04], [-0.54, 0.02, 0.76]]}, {"site": "B1", "mean": 2.25, "tensor": [[2.26, -0.01, -0.21], [-0.05, 2.24, 0.09], [-0.31, -0.03, 2.25]]}, {"site": "B2", "mean": 2.38, "tensor": [[2.19, 0.13, 0.04], [-0.06, 2.57, 0.02], [-0.01, -0.18, 2.38]]}, {"site": "B3", "mean": 2.09, "tensor": [[2.22, -0.52, -0.69], [-0.76, 2.38, -0.51], [-0.5, -0.58, 1.67]]}, {"site": "O1", "mean": -1.53, "tensor": [[-1.49, -0.22, -0.01], [-0.24, -1.72, 0.08], [0.05, 0.12, -1.39]]}, {"site": "O2", "mean": -1.66, "tensor": [[-1.55, 0.21, 0.25], [0.17, -1.7, -0.41], [0.26, -0.4, -1.72]]}, {"site": "O3", "mean": -1.36, "tensor": [[-1.13, 0.03, 0.09], [0.03, -1.34, 0.23], [0.12, 0.28, -1.6]]}, {"site": "O4", "mean": -1.55, "tensor": [[-1.26, -0.01, -0.03], [-0.07, -1.45, -0.02], [0.01, 0.01, -1.93]]}, {"site": "O5", "mean": -1.7, "tensor": [[-1.78, -0.62, 0.19], [-0.73, -2.19, -0.24], [0.16, -0.21, -1.13]]}, {"site": "O6", "mean": -1.52, "tensor": [[-2.12, -0.27, 0.56], [-0.28, -1.14, -0.12], [0.55, -0.12, -1.3]]}, {"site": "O7", "mean": -1.66, "tensor": [[-1.69, -0.34, 0.09], [-0.45, -1.9, -0.49], [0.04, -0.48, -1.4]]}]}, "structure": {"cell": {"a": 7.225, "b": 8.113, "c": 8.356, "beta": 98.13}, "sites": [["Ca", "4e", 0.0745, 0.2074, 0.3869], ["H", "4e", 0.1346, 0.6153, 0.4219], ["H", "4e", 0.3134, 0.5487, 0.116], ["H", "4e", 0.3525, 0.0474, 0.9335], ["B", "4e", 0.2208, 0.648, 0.8878], ["B", "4e", 0.3108, 0.039, 0.168], ["B", "4e", 0.4845, 0.1911, 0.7165], ["O", "4e", 0.0765, 0.7218, 0.3832], ["O", "4e", 0.1684, 0.5452, 0.7455], ["O", "4e", 0.2023, 0.5453, 0.0366], ["O", "4e", 0.2445, 0.0552, 0.994], ["O", "4e", 0.3389, 0.2075, 0.2406], ["O", "4e", 0.4028, 0.7234, 0.8965], ["O", "4e", 0.4906, 0.5499, 0.6927]], "relaxed_in": "r²SCAN", "starting_structure": "a measured one from the Crystallography Open Database"}, "ground_state": {"method": "r²SCAN", "program": "dft", "energy_above_hull_meV_per_atom": 0, "magnetic_order": "none"}, "run_times": {"this_property": ["HSE06 single point (56 atoms, 6 k-points): 22 s on 16 vCPUs (Intel Xeon).", "HSE06 DFPT permittivity and Born charges with their ground state (56 atoms, 6 k-points, further k-points of its own for the field's response): 3.4 min on 16 vCPUs (Intel Xeon).", "Together these used 59 vCPU-minutes."]}}